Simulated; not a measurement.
{"formula": "CsAuCl3", "space_group": "I4/mmm", "property": "relaxed structure and ground state", "method": {"name": "r²SCAN+D4", "program": "dft", "in_general": "The crystal is relaxed with density functional theory in a plane-wave PAW code, using r²SCAN+D4, with spin. That is r²SCAN, a meta-GGA functional, with the D4 correction for dispersion forces. DFT starts from a learned potential's guess (PET-MAD or PET-OMat) where that lies near the starting structure, and from the starting structure too where the guess goes far. A few collinear magnetic orders are tried wherever a moment survives, and the relaxation keeps the starting symmetry unless such an order lowers it. All this is at 0 K, for perfectly ordered crystals, without zero-point energy, spin–orbit coupling or a Hubbard U. D4 adds an attraction between pairs of atoms, whose strength goes by their elements, their numbers of neighbours and their estimated charges, and a term for triples. For many elements the pairs' strength can change abruptly with the number of neighbours, which put steps of up to 40 meV per atom in the energies of their measured crystals as we scaled the cells. Such steps turned up with Be, Na, Mg, K, Ca, Cr, Mn, Fe, Co, Ni, Rb, Sr, Tc, Ru, Pd, In, Sn, Cs, Ba, Eu, Re, Os, Tl and Pb, though seldom with some of them. Smaller ones, of up to about 7 meV per atom, also turned up with some of the other elements, most often Mo and W."}, "notes": ["The dispersion term of r²SCAN+D4 can change abruptly with an atom's number of neighbours. As we scaled measured crystals' cells, this put steps of up to 5 meV per atom in the energies of some with Cs. We didn't check this crystal or its elements' references for such a step. One could make its cell and energy wrong."], "structure": {"cell": {"a": 7.403, "c": 10.904}, "sites": [["Cs", "4d", 0, 0.5, 0.25], ["Au", "2a", 0, 0, 0], ["Au", "2b", 0, 0, 0.5], ["Cl", "4e", 0, 0, 0.2119], ["Cl", "8h", 0.2765, 0.2765, 0]], "relaxed_in": "r²SCAN+D4", "starting_structure": "a measured one from the Crystallography Open Database", "before_relaxation": {"space_group": "I4/mmm", "cell": {"a": 7.49, "c": 10.87}, "sites": [["Cs", "4d", 0, 0.5, 0.25], ["Au", "2a", 0, 0, 0], ["Au", "2b", 0, 0, 0.5], ["Cl", "4e", 0, 0, 0.212], ["Cl", "8h", 0.272, 0.272, 0]]}}, "values": {"volume_Å3_per_atom": 29.88, "density_g_per_cm3": 4.85, "formation_energy_eV_per_atom": -1.298, "band_gap_eV": 0.69, "least_direct_gap_eV": 0.72, "magnetic_order": "none"}, "measured": ["Measured at an unlisted temperature: a = 7.490 Å and c = 10.870 Å (Elliott and Pauling, Journal of the American Chemical Society, 1938; COD 1010201). Cells that old were often given in kX units, and so may be 0.2% too short. The relaxed volume is 2.0% smaller. In the measured cell, the relaxed fractional coordinates put every atom within 0.05 Å of its measured place."], "notes_on_the_results": {"notes": ["Relaxed CsAuCl₃: space group I4/mmm, 10 atoms in the primitive cell, 29.88 Å³ per atom, 4.85 g/cm³", "Neighbours: Cs has 12 Cl (4 at 3.72 and 8 at 3.79 Å) [CsCl₁₂ cuboctahedron]. Au1 has 6 Cl (2 at 2.31 and 4 at 2.89 Å, the nearest two 180° apart). Au2 has 6 Cl (4 at 2.34 and 2 at 3.14 Å) [AuCl₄ square]. Cl1 has 2 Au at 2.31 and 3.14 Å (180° apart) and 4 Cs at 3.72 Å. Cl2 has 2 Au at 2.34 and 2.89 Å (180° apart) and 4 Cs at 3.79 Å.", "Formation energy: −1.298 eV per atom, from bcc Cs (space group Im-3m), fcc Au (space group Fm-3m) and Cl₂ molecules.", "Magnetism: no moments survive from a start with parallel spins.", "Band gap (r²SCAN+D4): 0.69 eV, indirect, from a point near k = (0.4, 0, 0) to the zone-boundary point k = (0.5, 0, 0.5). The least direct gap is 0.72 eV, at a point near k = (0.47, 0, 0). Here k is in the reciprocal axes of the conventional cell."]}, "run_times": {"this_calculation": ["r²SCAN+D4 single point, 2 runs (10 atoms): 8 s (3×3×3 k-mesh, spin-polarised) and 11 s (5×5×5 k-mesh) on 4 vCPUs (Intel Xeon).", "r²SCAN+D4 relaxation (10 atoms, 3×3×3 k-mesh, 5 steps): 8 s on 4 vCPUs (Intel Xeon).", "r²SCAN+D4 single point with band energies, 2 runs (10 atoms, 75 k-points): 9 s (bands at 13 k-points) and 29 s (bands at 63 k-points) on 4 vCPUs (Intel Xeon).", "Together these used 4.3 vCPU-minutes."]}}